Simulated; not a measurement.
{"formula": "BaAg4In", "space_group": "F-43m", "property": "Bader charges", "method": {"name": "r²SCAN, with Bader's analysis of the density", "program": "our DFT code", "known_error": "In our tests on over 100 crystals, our DFT code's and VASP's mean charges of an element differed by 0.01 e in the median, and by about 0.3 e at most, in perchlorates, where our DFT code's match a calculation with all the electrons."}, "notes": ["A Bader charge is not an oxidation state: in a salt it's usually smaller, and in an alloy it also counts how the atoms share the space.", "Our own script averages the atoms' charges, and gives any maximum of the density on a bond between two like atoms of a non-metal or metalloid to those atoms.", "Electrons between the atoms, as in an electride, count as an atom's unless the density has a maximum there."], "values": {"mean_charges_e": {"Ba": 1.19, "Ag": -0.27, "In": -0.1}, "mean_basin_volumes_Å3": {"Ba": 24.4, "Ag": 21.1, "In": 27.2}}, "structure": {"cell": {"a": 8.167}, "sites": [["Ba", "4a", 0, 0, 0], ["Ag", "16e", 0.6238, 0.6238, 0.6238], ["In", "4c", 0.25, 0.25, 0.25]], "relaxed_in": "r²SCAN", "starting_structure": "a calculated one from the Alexandria database"}, "ground_state": {"method": "r²SCAN", "program": "our DFT code", "energy_above_hull_meV_per_atom": 63, "magnetic_order": "none"}, "run_times": {"this_property": ["Our DFT code, r²SCAN single point with Bader charges (6 atoms, 9×9×9 k-mesh): 13 s on 4 vCPUs (AMD EPYC)."]}}